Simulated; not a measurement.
{"formula": "Mn3Ti(PO4)4", "space_group": "Pm", "property": "effective masses", "method": {"name": "r²SCAN+U without spin–orbit coupling or phonons, as the bare bands' conductivity masses, averaged over each edge's carriers at 300 K", "program": "The DFT code and BoltzTraP2 26.3.1"}, "notes": ["A carrier's mass is the harmonic mean over directions.", "The distance to the next band is the least at one k-point, among the states within 0.1 eV of the edge.", "A density-of-states mass is that of one band with both spins which would hold as many carriers.", "The moments are held in their order, which a real crystal may have lost at 300 K. Another order, even of nearly the same energy, can halve or double a heavy mass.", "These masses can depend strongly on the U, and with the same U two codes differed by a quarter in one of our tests. Real carriers in such a crystal may hop as small polarons, which are left out.", "Coordinates of k are in the reciprocal axes of the conventional cell.", "The remaining notes are on the crystal's structure and ground state.", "In our tests on oxides, the gap in r²SCAN with a U missed measured ones by 0.5 eV on average, and was about as often too wide as too narrow.", "r²SCAN+U can choose the wrong magnetic order, or give one to a crystal that really has none."], "caution": "Some of these results are doubtful; see the notes after them.", "structure": {"cell": {"a": 4.877, "b": 5.937, "c": 9.817, "beta": 89.94}, "sites": [["Mn", "1a", 0, 0, 0], ["Mn", "1a", 0.3727, 0, 0.5118], ["Mn", "1b", 0.5087, 0.5, 0.0714], ["Ti", "1b", 0.875, 0.5, 0.565], ["P", "1a", 0.5206, 0, 0.1847], ["P", "1a", 0.8479, 0, 0.6982], ["P", "1b", 0.0214, 0.5, 0.8873], ["P", "1b", 0.2995, 0.5, 0.3837], ["O", "1a", 0.1538, 0, 0.6847], ["O", "1a", 0.2099, 0, 0.1586], ["O", "1a", 0.5735, 0, 0.3352], ["O", "1a", 0.7623, 0, 0.8482], ["O", "1b", 0.069, 0.5, 0.7315], ["O", "1b", 0.2771, 0.5, 0.2304], ["O", "1b", 0.5995, 0.5, 0.4277], ["O", "1b", 0.7107, 0.5, 0.9086], ["O", "2c", 0.1647, 0.2971, 0.9537], ["O", "2c", 0.1405, 0.304, 0.4541], ["O", "2c", 0.6639, 0.2028, 0.1132], ["O", "2c", 0.7126, 0.2067, 0.6232]], "relaxed_in": "r²SCAN+U (U = 1.7 eV on Mn and 1.4 eV on Ti)", "starting_structure": "a calculated one from the Materials Project"}, "values": {"electron_mass_mₑ": 1.8, "electron_masses_by_direction_mₑ": {"along b": 0.86, "along [10−1]": 2.3, "at 27° from a": 8.3}, "electron_density_of_states_mass_mₑ": 1.3, "effective_density_of_conduction_states_at_300_K_per_cm3": 3.9e+19, "conduction_bottom_at": "zone-boundary point k = (0.5, 0, 0.5)", "distance_to_the_next_conduction_band_of_its_spin_eV": 1.25, "distance_to_the_conduction_bottom_of_the_other_spin_eV": 0.28, "hole_mass_mₑ": 3.6, "hole_masses_by_direction_mₑ": {"along b": 1.6, "at 10° from the normal to the bc plane": 6.5, "at 10° from c": 25}, "hole_density_of_states_mass_mₑ": 2.5, "effective_density_of_valence_states_at_300_K_per_cm3": 1e+20, "valence_top_at": "zone-boundary point k = (0, 0.5, 0.5)", "distance_to_the_next_valence_band_of_its_spin_eV": 1.23, "distance_to_the_valence_top_of_the_other_spin_eV": 1.33}, "ground_state": {"method": "r²SCAN+U", "program": "dft", "energy_above_hull_meV_per_atom": 28, "magnetic_order": "ferrimagnetic", "kind_of_order_is_decided_in_this_method": false}, "notes_on_the_results": {"notes": ["The gap of these bands, 0.11 eV, is well under HSE06's, 1.15, but HSE06 can overstate the gaps of such compounds, so either may be the nearer.", "The real crystal may be a metal, without these band edges.", "The remaining notes are on the crystal's structure and ground state.", "The magnetic order is undecided, since the lowest states are too close to rank with confidence.", "The gap depends on the order: in r²SCAN+U and on the same k-points, another state, with opposed spins and no net moment, has a gap that is 0.15 eV wider."], "on_the_method": {"known_error": "We have no test on magnets or on bands as narrow as its holes', whose masses depend strongly on the functional and the U, and whose real carriers often hop as small polarons."}}, "run_times": {"this_property": ["r²SCAN+U single point with band energies, 5 runs (24 atoms, 128 k-points, spin-polarised): from 38 s (bands at 57 k-points) to 2.0 min (bands at 320 k-points) on 16 vCPUs (AMD EPYC), summing to 6.8 min.", "BoltzTraP2, band interpolation and Boltzmann transport (24 atoms, 3 bands, 559 irreducible k-points): 4 s on 4 vCPUs (AMD EPYC).", "Together these used 1.8 vCPU-hours."]}}